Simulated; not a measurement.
{"what": "The least recoil energy that knocks Ga off a surface, as in sputtering and in the ion step of plasma atomic layer etching", "surface": "a rearranged form of bare β-Ga₂O₃(010)", "kick": "It's given to the Ga atom, 25° from the outward normal, towards one azimuth that was drawn at random from those with no atom straight ahead.", "series": "Other records change the material, its ending, the modifier, its coverage, the kicked atoms or the angle.", "method": "Born–Oppenheimer molecular dynamics in plane-wave PAW DFT, with r²SCAN in VASP, a cutoff of 400 eV and no dipole correction. It has Γ alone, Gaussian smearing of 0.08 eV, whose free energy it follows, and the PAW files Ga_d and O.", "search": "The kicked atoms are given one common velocity, and the rest start still, at 0 K. Velocity Verlet moves them on VASP's forces, with no thermostat and a time step that keeps each move under about 0.1 Å. As bonds stretch, the electrons are solved again from spin-polarised starts, and a lower state is taken. A trial near the threshold then goes back to about where that state became the lower. The energy that it still gains is added to the outward motion of the kicked atoms and their ligands. A trial ends once the leading atom has turned back, or has come clear, with whatever it carries, by 2.5 Å more than the covalent radii's sum and at least 4 Å, or by 0.8 Å less once it's over the whole slab and pulled by under 0.2 eV/Å. One that does neither in 1.6 ps or 700 steps, or that nears the slab's next image, counts as not leaving. One that is clear counts as leaving if it has energy to spare. That is its kinetic energy along the normal, less the binding that remains and the numerical drift of the total energy, of which a hot molecule, or one with atoms that weren't kicked, is charged only its rise's share. The binding comes from the slab and the fragment calculated apart, each neutral and as it stands. Kicks are tried until one that takes it off and one that doesn't lie within 6%. That assumes that a stronger kick never does less, which can fail where the atom runs into others or can take them with it. Where that seemed likely, a weaker kick was tried too.", "limits": "This is one site and one direction, and counts only the first flight. What leaves is taken to be neutral, and the electrons stay in their lowest state that was found. Their total spin is free to change, which a real flight may be too quick for, and would then cost more. There are no vibrations, which would spread the threshold, and no spin–orbit coupling, which would lower it for a heavy open-shell atom. It isn't the ion energy at which sputtering begins, since an ion passes on only part of its energy, and that has to be turned outwards.", "check_against_measurements": "Three thresholds in r²SCAN were checked against electron-beam damage. A threshold's largest part is the energy to free an atom, which was checked by 24 elements' cohesive energies, without zero-point or spin–orbit terms. In r²SCAN those are a mean of 0.36 eV (6%) off, and the differences between elements 0.51 eV (25%), of which 94% have the right sign. The three thresholds meet the marks that were set beforehand, and those differences miss theirs, of 20%. Neither check has a surface of this sort, so it's unchecked.", "slab": "Ga₄₈O₇₂, over 137 Å². The slab was cut from the bulk crystal, with 6 planes, of which the lowest 2 are held. Its back is bare and relaxed. All that, and any count in its name, describes the surface as it was first made. A further search with nothing added, on learned potentials and then in DFT, found a rearranged form, which is the start here. Its energy against the first, in eV a cell, is -1.19 in r²SCAN+rVV10, -2.11 in RPBE and -1.30 in rev-vdW-DF2. Back bonds broken: 10 Ga–O. New ones: 14 Ga–O. A real surface needn't have this form. Its lattice is r²SCAN+rVV10's, from our DFT code. Its free atoms were relaxed in r²SCAN in VASP, to a largest force of 0.03 eV/Å.", "threshold_in_r²SCAN": {"eV": 14.8, "between_eV": [14.71, 15.52], "found": "where the spare energy vanishes, by interpolation", "the_Ga_leaves_just_above_it_as": "Ga", "ratio_to_the_frozen_removal_energy": 1.33, "note": "After a kick of 14.71 eV, Ga comes clear, but too slowly along the normal to get away. It then still has 1.2 eV of sideways motion, and wasn't followed further, so it might bounce off, and a kick under this threshold remove it in the end."}, "the_kicked_atoms": {"about": "In r²SCAN, before the kick. Bonds are judged by distance, up to 1.25 times the covalent radii's sum, but none is counted between a compound's cations, and only one for an H on a non-metal. Bader's charges scatter by about 0.1 e between like atoms.", "kicked_mass_Da": 69.7, "depth_of_the_Ga_under_the_highest_atom_Å": 0.29, "bonds_to_the_rest_Å": {"Ga–O": [1.84, 1.84, 1.92, 1.92]}, "Bader_charges_e": {"the_kicked_Ga": 1.83, "mean_of_the_atoms_that_hold_it": {"O": -1.23}}, "the_slab's_gap_on_these_k_points_eV": 1.99}, "frozen_removal_energy": {"about": "The energy to take the kicked atoms far away with every atom frozen, theirs and the slab's, as single points on the r²SCAN structure. The slab and the free atoms are each neutral, and each the lowest that a few starting spins led to. The other methods start from r²SCAN's electronic states, and only rVV10 has long-range dispersion. Nothing relaxes, so it's more than a desorption energy.", "eV": {"r²SCAN": 11.19, "r²SCAN+rVV10": 11.38, "PBEsol": 11.76, "RPBE": 9.94, "HSE06": 11.26}, "the_methods": "agree that it costs energy", "spread_eV": 1.81, "spread_%_of_r²SCAN's": 16.2, "moments_in_r²SCAN_μB": {"free Ga": 1, "the slab that is left": 3.0}}, "trials_in_r²SCAN": [{"kick_eV": 14.71, "outcome": "Ga comes clear, but would fall back", "after_fs": 155, "steps_calculated": 68, "highest_rise_Å": 5.05, "kinetic_energy_along_the_normal_eV": 1.5, "binding_that_remains_eV": 1.55, "spare_eV": -0.14, "gained_by_changes_of_spin_state_eV": 0.02, "drift_of_the_total_energy_%_of_the_kick": 0.6}, {"kick_eV": 15.52, "outcome": "Ga leaves", "after_fs": 138, "steps_calculated": 65, "highest_rise_Å": 5.06, "kinetic_energy_along_the_normal_eV": 2.37, "binding_that_remains_eV": 1.58, "spare_eV": 0.71, "gained_by_changes_of_spin_state_eV": 0.03, "drift_of_the_total_energy_%_of_the_kick": 0.5}, {"kick_eV": 17.61, "outcome": "Ga leaves", "after_fs": 112, "steps_calculated": 64, "highest_rise_Å": 5.01, "kinetic_energy_along_the_normal_eV": 4.57, "binding_that_remains_eV": 1.75, "spare_eV": 2.75, "gained_by_changes_of_spin_state_eV": 0.01, "drift_of_the_total_energy_%_of_the_kick": 0.4}], "the_slowest_flight_that_left": {"about": "In r²SCAN, after the kick of 15.52 eV. The rise, the kinetic energy and the pull are along the normal, for the centre of mass of the kicked atoms with any ligands that hung on them, less any that have broken away. Their moment is that within the PAW spheres, which hold only part of it.", "columns": ["fs", "rise_Å", "kinetic_energy_eV", "the_cell's_potential_energy_eV", "pull_back_eV_per_Å", "moment_μB"], "rows": [[9.76, 0.57, 11.09, 2.06, 4.78, 0.0], [19.12, 1.05, 8.55, 4.53, 4.49, 0.21], [29.64, 1.54, 6.9, 6.14, 2.92, 0.22], [41.08, 2.01, 5.92, 7.21, 1.37, 0.02], [55.33, 2.57, 5.08, 8.05, 1.64, 0.0], [68.4, 3.04, 4.33, 8.62, 1.51, 0.0], [82.35, 3.51, 3.69, 9.53, 1.26, 0.01], [99.75, 4.04, 3.06, 9.98, 1.09, 0.01], [118.31, 4.55, 2.6, 10.42, 0.66, 0.03], [137.75, 5.06, 2.37, 10.46, 0.27, 0.1]], "hardest_pull_eV_per_Å": 5.66, "at_a_rise_of_Å": 0.89, "as_Ga_comes_clear": {"angle_from_the_normal_deg": 37, "kinetic_energy_of_its_sideways_motion_eV": 1.31, "kinetic_energy_of_the_slab_eV": 1.46, "largest_move_of_an_atom_of_the_slab_Å": 1.83}}, "least_energy_of_a_particle_that_could_give_the_kick": {"about": "By the kinematics of one elastic head-on collision, from the r²SCAN threshold. They hold only for one direct hit from behind the atom, as by an electron that has crossed a thin foil, and aren't thresholds for a plasma's ions.", "an_ion_eV": {"He": 72.3, "Ne": 21.3, "Ar": 16.0, "Kr": 15.0, "Xe": 16.4}, "an_electron_keV": 351.0}, "tests_of_the_method": {"The frozen removal energy in r²SCAN on a shifted 2×2 mesh": {"eV": 11.23, "difference_eV": 0.04, "difference_%": 0.4}, "The frozen removal energy in r²SCAN with harder or semicore PAW files at 600 eV": {"eV": 11.15, "difference_eV": -0.04, "difference_%": -0.3}}, "structure": {"about": "In Å, with atoms counted from 0.", "cell": [[11.595, 0.0, 0.0], [-2.913, 11.854, 0.0], [0.0, 0.0, 23.2]], "symbols": ["Ga", "Ga", "Ga", "Ga", "Ga", "Ga", "Ga", "Ga", "O", "O", "O", "O", "O", "O", "O", "O", "O", "O", "O", "O", "Ga", "Ga", "Ga", "Ga", "Ga", "Ga", "Ga", "Ga", "O", "O", "O", "O", "O", "O", "O", "O", "O", "O", "O", "O", "Ga", "Ga", "Ga", "Ga", "O", "O", "O", "O", "O", "O", "Ga", "Ga", "Ga", "Ga", "O", "O", "O", "O", "O", "Ga", "Ga", "Ga", "Ga", "O", "O", "O", "Ga", "Ga", "Ga", "Ga", "O", "O", "O", "O", "O", "O", "O", "O", "O", "O", "Ga", "Ga", "Ga", "Ga", "O", "O", "O", "O", "O", "O", "Ga", "Ga", "Ga", "Ga", "O", "O", "O", "O", "O", "Ga", "Ga", "Ga", "Ga", "O", "O", "O", "Ga", "Ga", "Ga", "Ga", "O", "O", "O", "O", "O", "O", "O", "O", "O", "O"], "positions": [[2.92, 7.38, 2.366], [8.718, 7.38, 2.366], [-0.049, 4.481, 2.366], [5.748, 4.481, 2.366], [1.456, 10.06, 2.404], [7.253, 10.06, 2.404], [1.415, 1.8, 2.404], [7.212, 1.8, 2.404], [-1.263, 7.878, 2.001], [4.535, 7.878, 2.001], [4.134, 3.983, 2.0], [9.931, 3.983, 2.0], [1.372, 8.219, 2.035], [7.17, 8.219, 2.035], [1.499, 3.641, 2.036], [7.296, 3.641, 2.036], [1.456, 0.069, 2.014], [7.253, 0.069, 2.014], [1.416, 11.791, 2.014], [7.213, 11.791, 2.014], [4.34, 0.983, 3.488], [10.137, 0.983, 3.488], [-1.469, 10.877, 3.488], [4.329, 10.877, 3.488], [3.006, 4.064, 3.47], [8.803, 4.064, 3.47], [-0.135, 7.796, 3.471], [5.663, 7.796, 3.471], [0.068, 2.008, 3.723], [5.866, 2.008, 3.723], [2.803, 9.852, 3.722], [8.6, 9.852, 3.722], [2.818, 2.07, 3.684], [8.616, 2.07, 3.684], [0.053, 9.79, 3.684], [5.85, 9.79, 3.684], [0.099, 5.854, 3.574], [5.896, 5.854, 3.574], [2.772, 6.006, 3.574], [8.57, 6.006, 3.574], [2.857, 6.94, 5.203], [0.017, 4.921, 5.203], [1.515, 9.952, 5.204], [1.353, 1.906, 5.201], [-1.303, 7.763, 5.086], [4.176, 4.099, 5.084], [1.292, 7.968, 5.154], [1.58, 3.893, 5.152], [1.479, -0.026, 5.128], [4.309, 0.031, 5.127], [4.356, 1.058, 6.675], [-1.487, 10.803, 6.677], [3.049, 4.078, 6.639], [-0.18, 7.784, 6.644], [0.143, 1.971, 6.697], [2.785, 2.077, 6.63], [0.084, 9.783, 6.635], [0.047, 5.887, 6.751], [2.829, 5.975, 6.752], [2.869, 6.988, 8.337], [0.002, 4.87, 8.332], [1.43, 9.961, 8.093], [1.437, 1.906, 8.086], [-1.382, 8.015, 8.146], [4.255, 3.841, 8.141], [-1.467, 11.84, 8.203], [3.081, 3.821, 9.69], [-0.026, 11.862, 9.422], [4.338, 5.926, 10.926], [-0.206, 8.036, 9.692], [7.353, 3.804, 8.307], [5.806, 6.038, 9.69], [2.87, 5.815, 9.69], [1.319, 8.06, 8.317], [2.724, 9.893, 6.702], [1.419, 11.881, 8.205], [-0.406, 13.68, 9.691], [4.045, 4.136, 11.218], [0.354, 10.043, 9.691], [4.627, 7.716, 11.22], [8.654, 6.94, 5.203], [5.814, 4.921, 5.203], [7.312, 9.952, 5.204], [7.15, 1.906, 5.201], [4.494, 7.763, 5.086], [9.974, 4.099, 5.084], [7.089, 7.967, 5.154], [7.378, 3.893, 5.152], [7.276, -0.026, 5.128], [10.106, 0.031, 5.127], [10.154, 1.058, 6.675], [4.311, 10.803, 6.677], [8.847, 4.077, 6.639], [5.617, 7.783, 6.644], [5.941, 1.971, 6.697], [8.582, 2.076, 6.63], [5.881, 9.783, 6.635], [5.845, 5.887, 6.751], [8.626, 5.975, 6.752], [8.666, 6.988, 8.337], [5.799, 4.87, 8.332], [7.228, 9.961, 8.093], [7.234, 1.906, 8.086], [4.415, 8.016, 8.146], [10.052, 3.841, 8.141], [4.331, 11.84, 8.203], [8.878, 3.821, 9.69], [5.772, 11.862, 9.422], [10.135, 5.926, 10.926], [5.591, 8.036, 9.692], [13.15, 3.804, 8.307], [11.604, 6.038, 9.69], [8.668, 5.815, 9.689], [7.116, 8.06, 8.317], [8.522, 9.893, 6.702], [7.217, 11.881, 8.205], [5.392, 13.68, 9.691], [9.843, 4.136, 11.218], [6.151, 10.043, 9.691], [10.424, 7.716, 11.22]], "held_atoms": [0, 1, 2, 3, 4, 5, 6, 7, 8, 9, 10, 11, 12, 13, 14, 15, 16, 17, 18, 19, 20, 21, 22, 23, 24, 25, 26, 27, 28, 29, 30, 31, 32, 33, 34, 35, 36, 37, 38, 39], "kicked_atoms": [68], "direction_of_the_kick": [-0.381, -0.183, 0.906], "moves_of_over_0.2_Å_by_the_end_of_the_trial_at_15.52_eV": {"Ga 59": [-0.12, -0.15, 0.2], "O 64": [-0.01, 0.12, 0.34], "Ga 66": [-0.23, 0.18, 0.31], "Ga 68": [-2.61, -1.07, 5.06], "O 71": [0.11, -0.21, 0.34], "O 72": [0.02, 0.02, 0.3], "O 77": [-1.75, -0.25, 0.48], "O 79": [0.31, 0.76, 0.12], "O 103": [-0.03, -0.19, 0.23], "Ga 109": [-0.11, -0.33, 0.26]}}, "run_times": ["r²SCAN relaxation in VASP (120 atoms): 1,252 s on 32 vCPUs (AMD EPYC).", "single point in VASP (r²SCAN), 9 runs (119 to 120 atoms): 288 to 4,329 s each on 32 vCPUs (AMD EPYC, Intel Xeon).", "single points of a free atom or molecule in VASP, in several spin states (r²SCAN), 2 runs (1 atoms): 47 to 65 s each on 16 vCPUs (AMD EPYC, Intel Xeon).", "a leg of a r²SCAN trajectory in VASP, 13 runs (120 atoms): 1,415 to 4,840 s each on 32 vCPUs (AMD EPYC, Intel Xeon).", "single points in VASP (r²SCAN, r²SCAN+rVV10, PBEsol, RPBE), 2 runs (119 to 120 atoms): 335 to 848 s each on 32 vCPUs (AMD EPYC, Intel Xeon).", "single points of a free atom or molecule in VASP, in several spin states (r²SCAN, r²SCAN+rVV10, PBEsol, RPBE) (1 atoms): 77 s on 16 vCPUs (AMD EPYC).", "r²SCAN single point in VASP, with Bader's charges by critic2 (120 atoms): 233 s on 32 vCPUs (AMD EPYC).", "single points in VASP (r²SCAN, HSE06), 2 runs (119 to 120 atoms): 1,118 to 3,139 s each on 32 vCPUs (AMD EPYC).", "single points of a free atom or molecule in VASP, in several spin states (r²SCAN, HSE06) (1 atoms): 73 s on 16 vCPUs (AMD EPYC)."]}